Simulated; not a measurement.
{"title": "Selective deposition: a molecule's loss from a full layer of pyridine on bare TiN(100), by H₂O [water]", "notation": "A star marks what is bound to the surface. Where an atom or a bond is called the face's, it may be the layer's.", "scope": "Only a few sorts of loss were searched, and “the by-product” is whatever leaves the layer. The co-reactant has to react within the layer. Any that splits elsewhere on the metal and diffuses in is left out. No other isomer of what leaves was searched.", "series": [{"series": "Selective deposition: a molecule's loss from a layer of pyridine on each surface, by H₂O [water]", "what_changes": "the surface"}, {"series": "Selective deposition: a molecule's loss from a layer of each inhibitor on bare TiN(100), by H₂O [water]", "what_changes": "the inhibitor"}, {"series": "Selective deposition: a molecule's loss from a layer of pyridine on bare TiN(100), by each co-reactant", "what_changes": "the co-reactant"}], "method": {"slab": "The slab was cut from the bulk crystal, with 4 atomic layers. The lowest 2 are held at the bulk's places. Its pattern was then repeated in a wider cell. It carries a layer of C₅H₄N from pyridine, held by C–Ti and N–Ti bonds (pyridine → C₅H₄N* + ½ H₂), with 8 in the cell, or 4.5 per nm². Learned potentials proposed that packing, and it's full by our own criterion. For each sort of loss up to three molecules were tried, from the half that the potential finds better held (or the nearest pairs, for a disulfide), and the easiest is given. A weaker one may go sooner, and the last ones later. For this record DFT relaxed all but the 80 held atoms of the slab's 240 (Ti₈₀C₄₀H₃₂N₈₈), in a periodic cell of 13.36 by 13.36 Å at 90° (1.78 nm²) that is 27.5 Å high.", "dft": "Plane-wave PAW DFT, with a cutoff of 540 eV (around which the plane waves fade out), a 2×2 mesh of k-points shifted from Γ by 0.5 and 0.5 of a step, Gaussian smearing of 0.2 eV and a dipole correction. Each gas is one molecule in a box, at the same cutoff. Structures were converged on r²SCAN+rVV10's own forces, to 0.03 eV/Å unless a doubt says otherwise, by our optimiser, in which a learned potential only chooses the next point. Each energy is then a single point with a search for lower electronic states, magnetic ones included. The values in optB88-vdW, rev-vdW-DF2 and RPBE are such single points on r²SCAN+rVV10's structures, and not those methods' own minima or saddles. RPBE has no dispersion term, so can put a state that dispersion binds, as it does a large adsorbed molecule, far too high.", "search_for_poses": "The bound state is the lowest unreacted one that the searches for reactions met, so only places near the reacting sites were tried.", "search_for_reactions": "The sorts of reaction were chosen by rule, from the molecule's groups and the face's sites. Each was searched with the potential PET-MAD (PET-MAD-S 1.6, learned from r²SCAN without spin), with D3(BJ) added, from many docked starts at a few sites of each kind, by climbing from half-made bonds and by driving them. DFT followed the likeliest paths of the likeliest sorts, going by their tops and by how firmly their products are held. A product is its own path's, and a lower one may lie at another site. A saddle has a negative curvature in DFT, and was followed down on both sides. No barrier was searched for between the gas, the bound state and a path's own start. A lower path, or another reaction altogether, may exist.", "warnings": "The optimiser's points go through the program's interface for dynamics, which can warn of a trajectory's energy whenever the search jumps to an unrelated structure. A real change of electronic state at a given structure shows against its single point, and is then listed as a doubt.", "states": "All of these are r²SCAN+rVV10's, unless a key names another method. An atom's number is its place in the cell, and a bonded neighbour is any atom within about 1.3 times the sum of the covalent radii, which at a saddle can be a mere contact. Energies count from the surface before the step, with any arriving gas far away. An imaginary wavenumber is from DFT's curvature along a direction that the optimiser's model gave, so its size is a lower limit. Where a molecule has no bound empty level, its LUMO is a state of its box. A d band's centre is taken from 10 eV below the Fermi level to 5 eV above. The dipole is the whole cell's, and is positive where its positive end is on top. Lists of vibrations hold the other atoms still, and so can give a smaller imaginary one. Positions are those of the molecule and the atoms that hold it, with the vacuum along +z."}, "known_errors": ["This method's transition states missed our check against measurements: r²SCAN+rVV10 put 18 of 19, mostly of small molecules on silicon and metals, lower against the gas than experiments do, and was off by 0.38 eV on average (76% of their mean size, or 3.7 decades in a rate at 250 °C), and rev-vdW-DF2 by 0.30 eV (59%). A second check judged r²SCAN+rVV10's mean errors by pass marks that we fixed beforehand. Its measurements are mostly of small molecules, and its desorptions mostly of weakly bound ones, near 200 K. The 55 free-energy barriers to desorption from metals were 22% off, mostly too high, which passes, but is no better than guessing one value for all (rev-vdW-DF2 was 30% off, mostly too low, and misses). Without Au and Ag r²SCAN+rVV10's error is 32%, which would miss. The 31 on bare oxides and graphite were 18% off, which passes (rev-vdW-DF2 was 29% off, and misses). The 20 prefactors of desorption were 1.5 decades off, mostly too high, which only just passes, but is no better than guessing one value for all. The 16 free-energy barriers to a first reaction on metals were 26% off, mostly too low, which misses (rev-vdW-DF2 was 26% off, mostly too low, and misses). The 14 free-energy barriers to a layer's decomposition on metals were 51% off, mostly too high, which misses, and is no better than guessing one value for all (rev-vdW-DF2 was 50% off, and misses). The worst was four times too high, in a perfect layer that left its fragments no free site, and 3 more layers gave no value. The 10 chances that a precursor reacts at a collision were 4.2 decades off, too high in 8, which misses, and is no better than guessing one value for all (rev-vdW-DF2 was 4.0 decades off, too high in 8, and misses). About half of those references are our estimates from the dose that saturates a face, whereas the calculation is for its best site. The 12 chances that H₂ or CH₄ reacts at a collision with a metal were 1.6 decades off, too high in 12, which passes (rev-vdW-DF2 was 1.0 decades off, too high in 10, and passes). The 43 full layers' densities were 27% off, which misses. On metals the outcome was right for 42 of 43 molecules that react on heating, and 18 of 27 that leave whole, which misses. Another 5 of its slowest cases hadn't ended. No rate was checked for a precursor of Mo, Ru or Hf, on a native oxide, or for any precursor on a layer.", "Outside the rates, energies are electronic ones, extrapolated to no smearing, with no zero-point, thermal or entropy terms and no spin–orbit coupling. They hold for this slab and coverage, and the slab's size wasn't varied for this case.", "The layer is one small, perfect patch, and its neighbours' rearranging adds noise to every energy. A molecule beside a gap, a step or an earlier loss may go much sooner. One that has made further bonds to the face or to its neighbours, which this layer leaves out, may go much later.", "These are calculated steps on ideal slabs, and no forecast of whether or where a film grows, even where the methods agree. A rule that we built on such steps called 22 of 50 published cases of selective deposition rightly (44%), where always saying “no selectivity” gets 25."], "binding": {"value": {"quantity": "adsorption energy, which is negative where it binds. With its sign turned it's the barrier to desorption, if none lies in the way of adsorption", "eV": {"r²SCAN+rVV10": -1.0, "optB88-vdW": -0.89, "rev-vdW-DF2": -0.84, "RPBE": -0.06}, "agreement": "The slab's 3 methods with dispersion agree on the sign, and span 0.16 eV, or 16% of r²SCAN+rVV10's value. RPBE, without dispersion, has the same sign as r²SCAN+rVV10."}, "held_by": "1 bond between its O and the face's Ti and 1 hydrogen bond between its H and the face's N", "shortest_distances_Å": {"its O to the face's Ti": 2.2, "its H to the face's N": 2.11}, "states": {"the surface alone": {"bonded_neighbours_Å": {"Ti135": "N115 1.98, N147 2.08, N141 2.10, N153 2.12, N152 2.12"}, "bader_charges_e": {"Ti135": 1.86}, "work_function_eV": 2.48, "d_band_centres_from_the_fermi_level_eV": {"Ti135": 0.56}, "dipole_e_Å": 0.0}, "the free molecule": {"bonded_neighbours_Å": {"O241": "H242 0.96, H243 0.96", "H242": "O241 0.96"}, "bader_charges_e": {"O241": -1.13, "H242": 0.57}, "homo_lumo_gap_eV": {"r²SCAN+rVV10": 7.22}}, "the bound molecule": {"bonded_neighbours_Å": {"Ti135": "N115 2.06, N147 2.07, N141 2.10, N152 2.12, N153 2.14, O241 2.20", "O241": "H243 0.97, H242 0.98, Ti135 2.20", "H242": "O241 0.98"}, "bader_charges_e": {"Ti135": 1.93, "O241": -1.23, "H242": 0.6, "sum over the atoms from the gas": -0.02}, "work_function_eV": 2.42, "dipole_e_Å": 0.06}}, "vibrations": {"method": "r²SCAN+rVV10, harmonic, with imaginary wavenumbers written as negative", "moving_atoms": "H2NO", "zero_point_energy_less_the_reactants_eV": 0.1, "wavenumbers_per_cm": [3617, 3466, 1594, 1037, 884, 647, 601, 474, 400, 305, 233, 191]}, "positions_Å": "N115 4.00 5.33 10.25; Ti135 3.99 5.32 12.31; N141 5.98 4.64 12.28; N147 2.02 5.97 12.28; N152 3.33 3.30 12.42; N153 4.68 7.35 12.39; O241 4.01 5.36 14.50; H242 4.93 5.62 14.73; H243 3.45 6.11 14.76"}, "reactions": [{"sort": "the group's replacement by the co-reactant", "equation": "C₅H₄N* + H₂O → pyridine + OH*", "reacting_bonds": {"where_the_path's_search_began": "at a Ti atom bonded to five N, for the first molecule that was tried", "bonds_to_form": ["H242–C213"], "bonds_to_break": ["O241–H242"], "pairs_that_the_search_drew_together": ["O241–Ti135"], "bonds_free_to_break_or_stay": ["C213–Ti136", "N214–Ti139"]}, "outcome": "One saddle was found on the path.", "values": [{"quantity": "barrier, from the bound molecule to the highest saddle", "eV": {"r²SCAN+rVV10": 0.29, "optB88-vdW": 0.26, "rev-vdW-DF2": 0.25, "RPBE": 0.24}, "agreement": "The slab's 3 methods with dispersion span 0.04 eV, or 14% of r²SCAN+rVV10's value."}, {"quantity": "energy of the highest saddle, from the reactants apart", "eV": {"r²SCAN+rVV10": -0.71, "optB88-vdW": -0.63, "rev-vdW-DF2": -0.59, "RPBE": 0.17}, "agreement": "The slab's 3 methods with dispersion agree on the sign, and span 0.12 eV, or 17% of r²SCAN+rVV10's value. RPBE, without dispersion, has the opposite sign to r²SCAN+rVV10."}, {"quantity": "reaction energy with all the products on the surface, from the reactants apart", "eV": {"r²SCAN+rVV10": -1.81, "optB88-vdW": -1.72, "rev-vdW-DF2": -1.62, "RPBE": -0.95}, "agreement": "The slab's 3 methods with dispersion agree on the sign, and span 0.19 eV, or 10% of r²SCAN+rVV10's value. RPBE, without dispersion, has the same sign as r²SCAN+rVV10."}, {"quantity": "reaction energy with the by-product in the gas, from the reactants apart", "eV": {"r²SCAN+rVV10": -0.54, "optB88-vdW": -0.46, "rev-vdW-DF2": -0.56, "RPBE": -1.69}, "agreement": "The slab's 3 methods with dispersion agree on the sign, and span 0.10 eV, or 19% of r²SCAN+rVV10's value. RPBE, without dispersion, has the same sign as r²SCAN+rVV10."}, {"quantity": "desorption energy of the by-product, which includes the surface's relaxation afterwards, with no barrier searched for", "eV": {"r²SCAN+rVV10": 1.27, "optB88-vdW": 1.26, "rev-vdW-DF2": 1.06, "RPBE": -0.74}, "agreement": "The slab's 3 methods with dispersion agree on the sign, and span 0.21 eV, or 17% of r²SCAN+rVV10's value. RPBE, without dispersion, has the opposite sign to r²SCAN+rVV10."}], "states": [{"state": "the path's start", "is": "a minimum", "energy_eV": -1.0, "lengths_Å": {"H242–C213": 2.13, "O241–H242": 0.98, "O241–Ti135": 2.2, "C213–Ti136": 2.23, "N214–Ti139": 2.21}, "bonded_neighbours_Å": {"Ti135": "N115 2.06, N147 2.07, N141 2.10, N152 2.12, N153 2.14, O241 2.20", "Ti136": "N154 2.09, N153 2.11, N141 2.14, N142 2.14, N116 2.15, C213 2.23", "Ti139": "N144 2.09, N145 2.10, N119 2.10, N142 2.13, N141 2.14, N214 2.21", "C213": "N214 1.38, C212 1.40, Ti136 2.23", "N214": "C215 1.33, C213 1.38, Ti139 2.21", "O241": "H243 0.97, H242 0.98, Ti135 2.20", "H242": "O241 0.98"}, "bader_charges_e": {"Ti135": 1.93, "Ti136": 1.92, "Ti139": 1.94, "C213": 0.14, "N214": -1.33, "O241": -1.23, "H242": 0.6, "sum over the atoms from the gas": -0.02}, "work_function_eV": 2.42, "dipole_e_Å": 0.06}, {"state": "the saddle", "is": "a saddle", "energy_eV": -0.71, "lengths_Å": {"H242–C213": 1.47, "O241–H242": 1.17, "O241–Ti135": 2.08, "C213–Ti136": 2.7, "N214–Ti139": 2.21}, "angles_deg": {"O241–H242–C213": 162, "Ti136–C213–H242": 71}, "imaginary_wavenumber_per_cm": 816, "bonded_neighbours_Å": {"Ti135": "N147 2.08, N115 2.10, N141 2.11, N152 2.12, N153 2.14, O241 2.08", "Ti136": "N116 2.06, N154 2.10, N153 2.12, N142 2.12, N141 2.12", "Ti139": "N144 2.09, N119 2.09, N141 2.11, N145 2.12, N142 2.13, N214 2.21", "C213": "N214 1.37, C212 1.40", "N214": "C215 1.34, C213 1.37, Ti139 2.21", "O241": "H243 0.97, H242 1.17, Ti135 2.08", "H242": "O241 1.17"}, "bader_charges_e": {"Ti135": 1.97, "Ti136": 1.89, "Ti139": 1.94, "C213": 0.17, "N214": -1.32, "O241": -1.21, "H242": 0.5}, "work_function_eV": 2.45, "dipole_e_Å": 0.03}, {"state": "the path's end", "is": "a minimum", "energy_eV": -1.81, "lengths_Å": {"H242–C213": 1.09, "O241–H242": 2.2, "O241–Ti135": 1.89, "C213–Ti136": 3.39, "N214–Ti139": 2.27}, "bonded_neighbours_Å": {"Ti135": "O241 1.89, N147 2.10, N141 2.12, N152 2.14, N153 2.14, N115 2.27", "Ti136": "N116 1.97, N154 2.08, N153 2.10, N142 2.11, N141 2.12", "Ti139": "N119 2.09, N144 2.09, N145 2.11, N142 2.11, N141 2.11, N214 2.27", "C213": "H242 1.09, N214 1.34, C212 1.38", "N214": "C215 1.34, C213 1.34, Ti139 2.27", "O241": "H243 0.96, Ti135 1.89", "H242": "C213 1.09"}, "bader_charges_e": {"Ti135": 2.04, "Ti136": 1.85, "Ti139": 1.94, "C213": 0.52, "N214": -1.33, "O241": -1.21, "H242": 0.1}, "work_function_eV": 2.39, "dipole_e_Å": 0.09}, {"state": "the surface after the step", "is": "a minimum", "lengths_Å": {"O241–Ti135": 1.87}, "bonded_neighbours_Å": {"Ti135": "O241 1.87, N147 2.10, N152 2.13, N141 2.14, N153 2.14, N115 2.30", "Ti136": "N116 1.98, N154 2.09, N141 2.11, N153 2.11, N142 2.11", "Ti139": "N119 1.97, N144 2.08, N145 2.10, N142 2.10, N141 2.11", "O241": "H243 0.96, Ti135 1.87"}, "bader_charges_e": {"Ti135": 2.05, "Ti136": 1.87, "Ti139": 1.88, "O241": -1.19}, "work_function_eV": 2.61, "dipole_e_Å": -0.12}, {"state": "the leaving gas", "is": "a molecule of C₅H₅N", "lengths_Å": {"H242–C213": 1.09}, "bonded_neighbours_Å": {"C213": "H242 1.09, N214 1.33, C212 1.39", "N214": "C215 1.33, C213 1.33", "H242": "C213 1.09"}, "bader_charges_e": {"C213": 0.58, "N214": -1.24, "H242": 0.03}, "homo_lumo_gap_eV": {"r²SCAN+rVV10": 4.56}}], "vibrations_at_its_top": {"method": "r²SCAN+rVV10, harmonic, with imaginary wavenumbers written as negative", "moving_atoms": "C5H7NO", "zero_point_energy_less_the_reactants_eV": -0.01, "wavenumbers_per_cm": [3706, 3178, 3155, 3146, 3124, 3045, 1601, 1582, 1562, 1461, 1430, 1320, 1304, 1287, 1232, 1168, 1103, 1082, 1057, 1009, 1001, 956, 902, 876, 789, 763, 726, 669, 647, 601, 552, 426, 405, 349, 244, 220, 199, 172, 136, 109, 70, -801]}, "positions_Å": {"the saddle": "N115 4.00 5.33 10.25; N116 6.67 6.68 10.25; N119 8.02 4.01 10.24; Ti135 4.00 5.32 12.35; Ti136 6.67 6.65 12.32; Ti139 8.01 4.03 12.33; N141 6.00 4.65 12.26; N142 8.70 6.04 12.32; N144 7.39 2.04 12.26; N145 10.02 3.36 12.41; N147 2.03 5.96 12.28; N152 3.33 3.30 12.42; N153 4.68 7.35 12.36; N154 7.30 8.65 12.27; C211 7.75 5.46 17.08; C212 6.90 6.02 16.12; C213 6.91 5.59 14.79; N214 7.78 4.58 14.46; C215 8.62 4.07 15.36; C216 8.64 4.48 16.69; H217 7.71 5.80 18.11; H218 6.21 6.80 16.41; H219 9.28 3.29 15.00; H220 9.33 4.02 17.38; O241 4.34 5.38 14.40; H242 5.49 5.59 14.41; H243 3.93 6.15 14.82", "the surface after the step": "N115 4.00 5.33 10.27; N116 6.67 6.68 10.23; N119 8.01 4.01 10.23; Ti135 4.01 5.32 12.57; Ti136 6.67 6.67 12.21; Ti139 8.03 4.02 12.21; N141 6.03 4.66 12.34; N142 8.67 6.01 12.39; N144 7.40 2.04 12.23; N145 10.01 3.35 12.40; N147 2.03 5.96 12.28; N152 3.34 3.31 12.41; N153 4.68 7.35 12.37; N154 7.30 8.66 12.25; O241 4.03 5.29 14.44; H243 3.73 6.07 14.92"}}], "rates": {"about": "Rates are by transition-state theory, from each named method's energies on r²SCAN+rVV10's structures, with a value for each temperature. The spread is the range of the methods' logarithms. rev-vdW-DF2 and optB88-vdW are close kin, so their agreement shows little. Gases are ideal, with their translation, rigid rotation, symmetry number and spin. Calculated vibrations are r²SCAN+rVV10's harmonic ones, of the whole molecule and of the surface's light atoms that it engages. A small imaginary one counts as real, and any under 50 cm⁻¹ is raised to that. Every site is taken to cover 0.2 nm², to match the calculated one, to ignore its neighbours and to trap each molecule that strikes it while it's empty. Desorption follows from that by detailed balance. “At once” marks a constant over kT/h, about 10¹³ s⁻¹, where this theory fails and no spread is given. A reaction's rate is how fast an unreacted site is converted for good, if that were its only reaction. A layer's group that leaves as a molecule counts as lost only once it's in the gas. The rate includes the wait for a molecule, so it can't exceed the collisions, and methods that all reach that limit may still differ on the barrier. Tunnelling, other conformers and a weakly bound molecule's free gliding are left out, so the spread isn't the whole error. These are single steps on an ideal face, and not rates of growth.", "celsius": [150, 250, 350, 450], "gas_pressure_Pa": 10, "log10_collisions_with_a_site_per_second": [4.8, 4.7, 4.7, 4.7], "the_whole_molecule": {"vibrations": "calculated", "entropy_of_adsorption_J_per_mol_K_at_250_C_and_1_bar": -154, "desorption": {"log10_prefactor_per_second_at_250_C": 16.6, "arrhenius_activation_energy_eV_at_250_C": {"r²SCAN+rVV10": 0.9, "rev-vdW-DF2": 0.74, "optB88-vdW": 0.79}, "log10_rate_constant_per_second": {"r²SCAN+rVV10": [5.8, 7.9, 9.2, 10.2], "rev-vdW-DF2": [7.7, 9.4, 10.6, 11.4], "optB88-vdW": [7.1, 8.9, 10.2, 11.0], "spread": [1.9, 1.5, 1.4, 1.2]}}, "log10_share_of_sites_taken_if_it_did_not_react": {"r²SCAN+rVV10": [-1.0, -3.1, -4.5, -5.6], "rev-vdW-DF2": [-2.9, -4.7, -5.9, -6.7], "optB88-vdW": [-2.4, -4.2, -5.5, -6.3], "spread": [1.9, 1.6, 1.4, 1.1]}}, "reactions": [{"equation": "C₅H₄N* + H₂O → pyridine + OH*", "vibrations": "calculated", "over_its_transition_state_from_the_bound_molecule": {"log10_prefactor_per_second_at_250_C": 12.8, "arrhenius_activation_energy_eV_at_250_C": {"r²SCAN+rVV10": 0.18, "rev-vdW-DF2": 0.14, "optB88-vdW": 0.16}, "log10_rate_constant_per_second": {"r²SCAN+rVV10": [10.6, 11.0, 11.3, 11.5], "rev-vdW-DF2": [11.1, 11.4, 11.6, 11.8], "optB88-vdW": [10.9, 11.3, 11.5, 11.7], "spread": [0.5, 0.4, 0.3, 0.3]}}, "log10_reverse_rate_constant_per_second": {"r²SCAN+rVV10": [1.0, 3.2, 4.7, 5.7], "rev-vdW-DF2": [1.8, 3.8, 5.2, 6.2], "optB88-vdW": [1.0, 3.2, 4.7, 5.7], "spread": [0.8, 0.6, 0.5, 0.5]}, "desorption_of_its_by_product": {"log10_prefactor_per_second_at_250_C": 17.7, "arrhenius_activation_energy_eV_at_250_C": {"r²SCAN+rVV10": 1.14, "rev-vdW-DF2": 0.94, "optB88-vdW": 1.14}, "log10_rate_constant_per_second": {"r²SCAN+rVV10": [4.1, 6.7, 8.4, 9.7], "rev-vdW-DF2": [6.5, 8.7, 10.1, 11.1], "optB88-vdW": [4.1, 6.8, 8.5, 9.7], "spread": [2.4, 2.0, 1.7, 1.4]}}, "log10_chance_that_a_colliding_molecule_reacts_before_it_leaves": {"r²SCAN+rVV10": [0.0, 0.0, 0.0, 0.0], "rev-vdW-DF2": [0.0, 0.0, 0.0, -0.1], "optB88-vdW": [0.0, 0.0, 0.0, -0.1], "spread": [0.0, 0.0, 0.0, 0.1]}, "log10_rate_per_site_per_second": {"r²SCAN+rVV10": [4.0, 4.7, 4.7, 4.6], "rev-vdW-DF2": [4.8, 4.7, 4.7, 4.5], "optB88-vdW": [4.1, 4.7, 4.7, 4.6], "spread": [0.8, 0.0, 0.0, 0.1]}}]}, "run_times": ["r²SCAN+rVV10 relaxation, with the learned potential PET-MAD choosing the steps, 5 runs (232 to 243 atoms): 411 to 507 s each on 16 vCPUs (AMD EPYC, Intel Xeon).", "r²SCAN+rVV10 single point, with a search for lower electronic states, 8 runs (232 to 243 atoms): 1,541 to 2,228 s each on 16 vCPUs (AMD EPYC, Intel Xeon).", "r²SCAN+rVV10 relaxation of a molecule in the DFT code, with the learned potential PET-MAD choosing the steps, 2 runs (3 to 11 atoms): 14 to 54 s each on 8 vCPUs (AMD EPYC, Intel Xeon).", "r²SCAN+rVV10 single point of a molecule in the DFT code, with a search for lower electronic states, 2 runs (3 to 11 atoms): 15 to 69 s each on 8 vCPUs (AMD EPYC, Intel Xeon).", "search for the step's paths with the learned potential PET-MAD and D3(BJ) (243 atoms): 7,519 s on 32 vCPUs (AMD EPYC).", "r²SCAN+rVV10 search for saddles and their ends in the DFT code, with the learned potential PET-MAD choosing the steps (243 atoms): 3,133 s on 16 vCPUs (Intel Xeon).", "anneals by molecular dynamics, and relaxations with a learned potential, and not DFT (232 atoms): 73 s on one shared H100.", "rev-vdW-DF2 single point of a molecule in the DFT code, with a search for lower electronic states, 2 runs (3 to 11 atoms): 9 to 25 s each on 8 vCPUs (AMD EPYC).", "optB88-vdW single point of a molecule in the DFT code, with a search for lower electronic states, 2 runs (3 to 11 atoms): 16 to 24 s each on 8 vCPUs (AMD EPYC).", "RPBE single point of a molecule in the DFT code, with a search for lower electronic states, 2 runs (3 to 11 atoms): 6 to 14 s each on 8 vCPUs (AMD EPYC).", "rev-vdW-DF2 single point, with a search for lower electronic states (240 atoms): 458 s on 16 vCPUs (AMD EPYC).", "optB88-vdW single point, with a search for lower electronic states (240 atoms): 1,090 s on 16 vCPUs (AMD EPYC).", "RPBE single point, with a search for lower electronic states (240 atoms): 793 s on 16 vCPUs (AMD EPYC).", "rev-vdW-DF2 single points on 4 structures in the DFT code, with a search for lower electronic states (243 atoms): 1,922 s on 16 vCPUs (AMD EPYC).", "optB88-vdW single points on 4 structures in the DFT code, with a search for lower electronic states (243 atoms): 2,535 s on 16 vCPUs (AMD EPYC).", "RPBE single points on 4 structures in the DFT code, with a search for lower electronic states (243 atoms): 3,308 s on 16 vCPUs (AMD EPYC).", "r²SCAN+rVV10 force constants by finite differences in the DFT code, 8 runs (232 to 243 atoms): 625 to 10,813 s each on 16 vCPUs (AMD EPYC, Intel Xeon).", "r²SCAN+rVV10 force constants by finite differences in the DFT code, 2 runs (3 to 11 atoms): 57 to 267 s each on 8 vCPUs (AMD EPYC)."]}